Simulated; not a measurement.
{"material": "amorphous As₃₂Ge₁₀S₅₈", "nominal_atomic_percent": {"As": 32.0, "Ge": 10.0, "S": 58.0}, "how_its_cells_were_made": "A learned potential (a NEP) cooled 6 melts of about 100 atoms (starting temperature 1200 K) at 0.7 K/ps, under 0.3 GPa, and another, PET-MAD, annealed them. VASP, in r²SCAN+rVV10 without spin, then relaxed each glass's atoms and volume at 0 K. The melts were cooled under a load, which was chosen to bring six trial glasses near their measured densities. So fast a quench leaves more disorder than a real glass has, and the composition may really crystallise or unmix.", "cell": "Number 2 of 6. One cell's values scatter about the glass's.", "atoms_in_the_cell": {"As": 32, "Ge": 10, "S": 58}, "structure": {"method": "A learned potential's quench, last relaxed in r²SCAN+rVV10 by our DFT code.", "cubic_cell_side_angstrom": 14.016, "positions_angstrom": {"As": [[13.2, 7.42, 10.88], [8.87, 6.27, 7.77], [6.57, 8.56, 9.25], [6.57, 2.79, 8.22], [2.66, 0.63, 7.0], [4.95, 9.31, 11.12], [2.93, 8.34, 6.9], [6.3, 13.33, 2.4], [10.31, 4.58, 2.33], [2.98, 12.54, 13.05], [6.77, 1.83, 4.71], [9.32, 4.13, 6.63], [3.67, 0.01, 11.17], [9.98, 1.57, 13.14], [6.9, 4.59, 1.99], [0.04, 12.91, 6.51], [0.33, 2.03, 9.32], [4.88, 12.22, 9.89], [3.95, 5.76, 12.17], [13.7, 12.93, 1.9], [9.01, 11.14, 8.56], [7.86, 8.85, 2.46], [4.96, 1.52, 13.87], [1.22, 2.73, 7.09], [6.57, 6.33, 6.78], [1.2, 6.67, 6.09], [0.97, 4.71, 13.48], [7.01, 10.01, 5.91], [13.5, 11.77, 13.66], [8.05, 11.79, 1.36], [0.06, 8.19, 4.56], [4.0, 3.08, 2.75]], "Ge": [[1.3, 10.01, 2.16], [2.04, 4.68, 9.91], [8.61, 6.69, 0.07], [11.68, 1.46, 2.05], [3.78, 10.19, 4.58], [10.41, 13.72, 10.74], [11.83, 6.47, 6.22], [10.36, 8.01, 11.58], [11.88, 10.71, 10.22], [0.62, 3.45, 2.2]], "S": [[13.9, 4.24, 9.95], [8.85, 10.76, 3.23], [1.71, 13.69, 5.16], [12.07, 7.5, 12.9], [6.81, 1.16, 1.11], [3.28, 3.67, 11.51], [8.48, 5.37, 3.42], [5.17, 4.93, 3.38], [10.16, 10.23, 11.58], [2.16, 3.88, 3.78], [1.52, 2.66, 0.33], [5.71, 0.52, 11.98], [0.9, 13.26, 12.63], [2.9, 4.07, 7.96], [2.52, 6.75, 10.63], [4.52, 1.51, 4.35], [6.06, 4.17, 6.47], [11.56, 4.37, 6.93], [2.16, 10.35, 6.11], [5.7, 10.01, 7.78], [4.19, 8.03, 5.0], [11.51, 13.29, 2.44], [9.56, 13.37, 12.77], [5.47, 6.64, 8.74], [5.55, 11.5, 4.95], [8.73, 3.26, 8.66], [3.37, 10.49, 10.01], [12.36, 1.38, 8.35], [6.64, 10.02, 0.95], [9.75, 2.39, 2.66], [12.14, 1.73, 13.92], [13.51, 7.35, 7.47], [9.07, 13.41, 9.01], [6.51, 6.52, 0.79], [7.76, 13.9, 4.0], [13.27, 2.22, 3.41], [8.34, 7.16, 11.93], [3.68, 13.87, 0.75], [12.53, 6.54, 4.12], [3.33, 10.87, 2.51], [2.81, 5.95, 0.09], [6.75, 0.99, 6.81], [13.68, 5.21, 1.27], [13.73, 11.12, 3.26], [0.86, 10.03, 14.0], [8.59, 11.59, 6.4], [13.78, 9.63, 10.53], [9.71, 8.23, 1.2], [1.31, 7.88, 2.72], [6.08, 11.23, 11.57], [9.59, 4.7, 0.15], [12.91, 0.96, 6.44], [11.26, 7.19, 9.73], [10.7, 1.9, 11.0], [1.29, 13.34, 8.35], [11.17, 10.6, 8.12], [12.44, 12.82, 10.59], [9.9, 7.6, 6.23]]}}, "density": {"method": "The volume that VASP's r²SCAN+rVV10 gave after the learned potential's quench.", "known_error": "It was about 4% under the measured density in 32 chalcogenide glasses and films.", "g_per_cm3": 3.01}, "thermal_conductivity": {"method": "Calculated by the harmonic theory of Allen and Feldman, in r²SCAN+rVV10 without spin, by our plane-wave PAW DFT code. That relaxed the cell's atoms again at its volume, to 0.003 eV/Å, and found its force constants by perturbation theory, at 300 eV and Γ. They were interpolated to 4×4×4 wavevectors, with the long-ranged forces of the Born charges. A mode's diffusivity sums its couplings to the others by the heat flux, and we gave that sum's delta function a Gaussian's standard deviation of 0.57 meV, which is four spacings of the lower half of the modes. The modes have Bose–Einstein statistics, and the structure is frozen at every temperature. Anharmonicity, the long free paths of sound waves, any electrons' heat and a film's interfaces are left out.", "known_error": "It usually reads low, and it failed its check on changes. For about 35 chalcogenide glasses and films at room temperature, it gave a median of about 0.75 of the measured value, and 0.6 to 1.15 for eight in ten. Most bulk selenides read about 0.7, as did Ge₂Sb₂Te₅, the best-measured film, while one laboratory's films and two Te-rich glasses mostly read high. It followed the changes among bulk Ge–Ga–Se glasses, but among like tellurides it did worse than assuming none. Other temperatures are unchecked, and many such glasses soften or crystallise below 600 K.", "at_300_k_w_per_m_k": 0.17, "along_x_y_and_z_at_300_k_w_per_m_k": [0.181, 0.171, 0.159], "by_temperature_w_per_m_k": {"100 K": 0.139, "150 K": 0.154, "200 K": 0.163, "250 K": 0.167, "300 K": 0.17, "400 K": 0.173, "500 K": 0.175, "600 K": 0.176}}, "dielectric_response": {"method": "Perturbation theory in r²SCAN+rVV10 by our DFT code, on one shifted k-point, with the ions' part from the harmonic modes at Γ. One soft mode can dominate that part in a cell.", "known_error": "These weren't checked against measurements, and defect levels in a quenched cell's gap can inflate them. In 99 chalcogenide cells the electronic constant was a median 6% above that of a method in VASP, and the static one 9%.", "electronic_dielectric_constant": 5.41, "static_dielectric_constant": 7.19, "mean_born_charges_e": {"As": 1.39, "Ge": 2.57, "S": -1.21}}, "run_times": ["r²SCAN+rVV10 relaxation, perturbation theory with a field and Allen–Feldman sums in our DFT code (100 atoms): 805 s on 16 vCPUs (AMD EPYC)."]}